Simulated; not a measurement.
{"formula": "BaMg4Sn3", "space_group": "P4/mmm", "property": "Bader charges", "method": {"name": "r²SCAN, with Bader's analysis of the density", "program": "our DFT code", "known_error": "In our tests on over 100 crystals, our DFT code's and VASP's mean charges of an element differed by 0.01 e in the median, and by about 0.3 e at most, in perchlorates, where our DFT code's match a calculation with all the electrons."}, "notes": ["Sites are numbered by element in the order of the structure's list, and are given only where an element's atoms differ by 0.05 e or more.", "A Bader charge is not an oxidation state: in a salt it's usually smaller, and in an alloy it also counts how the atoms share the space.", "Our own script averages the atoms' charges, and gives any maximum of the density on a bond between two like atoms of a non-metal or metalloid to those atoms.", "Electrons between the atoms, as in an electride, count as an atom's unless the density has a maximum there.", "The values leave out spin–orbit coupling."], "values": {"mean_charges_e": {"Ba": 1.26, "Mg": 1.48, "Sn": -2.39}, "charges_of_unlike_sites_e": {"Sn1": -2.95, "Sn2": -2.11}, "mean_basin_volumes_Å3": {"Ba": 29.8, "Mg": 8.4, "Sn": 53.6}}, "structure": {"cell": {"a": 4.895, "c": 9.361}, "sites": [["Ba", "1a", 0, 0, 0], ["Mg", "4i", 0, 0.5, 0.3212], ["Sn", "1b", 0, 0, 0.5], ["Sn", "2h", 0.5, 0.5, 0.1541]], "relaxed_in": "r²SCAN", "starting_structure": "a calculated one from the Alexandria database"}, "ground_state": {"method": "r²SCAN", "program": "our DFT code", "energy_above_hull_meV_per_atom": 0, "magnetic_order": "none"}, "run_times": {"this_property": ["Our DFT code, r²SCAN single point with Bader charges (8 atoms, 384 k-points): 19 s on 4 vCPUs (AMD EPYC)."]}}